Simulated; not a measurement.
{"formula": "Zn3Al5", "space_group": "P4/mmm", "property": "electric field gradients and quadrupole couplings", "method": {"name": "r²SCAN", "program": "dft", "known_error": "In our tests on 74 crystals, 83 quadrupole couplings of various elements lay typically 10% from the measured ones, and within 25% four times in five, though small ones can be far off."}, "notes": ["The gradients are for atoms at rest. Vzz is the tensor's principal value of largest size. A coupling is the size of eQVzz/h, for the isotope's tabulated quadrupole moment Q (Stone, IAEA, INDC(NDS)-0833, 2021). A site's number counts its element's sites in the structure's order."], "caution": "Some of these results are doubtful; see the notes after them.", "values": {"sites": {"Zn1": {"Vzz_1e21_V_per_m2": null}, "Zn2": {"Vzz_1e21_V_per_m2": -0.49, "asymmetry": 0.0, "isotope": "67Zn", "quadrupole_coupling_size_MHz": 1.45, "highest_NQR_line_MHz": 0.435}, "Al1": {"Vzz_1e21_V_per_m2": -0.24, "asymmetry": 0.0, "Vzz_axis": "along c", "isotope": "27Al", "quadrupole_coupling_size_MHz": 0.865, "highest_NQR_line_MHz": 0.26}, "Al2": {"Vzz_1e21_V_per_m2": 0.44, "asymmetry": 0.0, "Vzz_axis": "along c", "isotope": "27Al", "quadrupole_coupling_size_MHz": 1.58, "highest_NQR_line_MHz": 0.473}, "Al3": {"Vzz_1e21_V_per_m2": 0.01}}}, "structure": {"cell": {"a": 2.812, "c": 15.545}, "sites": [["Zn", "1a", 0, 0, 0], ["Zn", "2h", 0.5, 0.5, 0.1183], ["Al", "1b", 0, 0, 0.5], ["Al", "2g", 0, 0, 0.242], ["Al", "2h", 0.5, 0.5, 0.3721]], "relaxed_in": "r²SCAN", "starting_structure": "a calculated one from the Alexandria database"}, "ground_state": {"method": "r²SCAN", "program": "dft", "energy_above_hull_meV_per_atom": 17, "magnetic_order": "none"}, "notes_on_the_results": {"notes": ["In 10²¹ V/m², Vzz comes out as −0.29 (asymmetry 0.00) at Zn1. That isn't given as a value, since it changes much with the k-points.", "At Al1, a coarser mesh of k-points changes the gradient by 6%.", "At Al3, a coarser mesh of k-points changes the gradient by 333%.", "By Löwdin's projections, Al1's p orbital along the axis of Vzz holds 0.70 electrons, and the two across it 0.69 each on average; Al2's p orbital along the axis of Vzz holds 0.90 electrons, and the two across it 0.78 each on average; Al3's p orbital along the axis of Vzz holds 0.68 electrons, and the two across it 0.69 each on average. These counts move charge from anions to cations, so they compare only between sites with like neighbours, and to about 0.03 electron. In our tests an imbalance of under 0.2 electron followed the gradient poorly.", "At Zn2, a coarser mesh of k-points may change the gradient by up to a quarter, or by 0.04 × 10²¹ V/m² where it is small.", "At Al3 the asymmetry comes out as 0.00, with Vzz along c, and 27Al's coupling and highest NQR line as 0.02 and 0.006 MHz. Only Vzz is given as a value, and it shows only that the gradient is near zero, since in a metal so small a one may be mostly the k-mesh's noise."]}, "run_times": {"this_property": ["r²SCAN single point with electric field gradients (8 atoms, 3,528 k-points): 9 s on 16 vCPUs (AMD EPYC).", "r²SCAN single point with electric field gradients (8 atoms, 1,536 k-points): 14 s on 4 vCPUs (AMD EPYC).", "r²SCAN single point (8 atoms, 784 k-points): 12 s on 4 vCPUs (AMD EPYC).", "Together these used 4.1 vCPU-minutes."]}}